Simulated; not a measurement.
{"step": "CH2CHCH* → CH2CHC* + H*", "face": "Ru(0001)", "about": "Part of a network of reactions for the thermal atomic layer deposition of Ru on itself. The slab was cut from the crystal at rev-vdW-DF2's lattice (a = 2.711, c = 4.276 Å), and is 6.4 Å thick, with its lowest 50% of atoms held. In rev-vdW-DF2's tests of this slab with Cl, CO and an adatom, a finer k-mesh than the energies' moved an energy of adsorption by up to 0.01 eV (0.5%), a wider cell (where the site was the same) by 0.01 eV (0.6%), and more held layers by 0.07 eV (3.3%), where the percentages are of those energies' mean size.", "method": "Plane-wave PAW DFT in our DFT code. rev-vdW-DF2 made the structures and vibrations, from starts that learned potentials proposed, and r²SCAN+rVV10, optB88-vdW and RPBE are single points on those structures. optB88-vdW is close kin to rev-vdW-DF2, so their agreement shows little, and RPBE has no dispersion, so it binds large fragments too weakly. A star marks what is adsorbed. Each fragment is alone in its cell on a clean face, where a film that grows is crowded and rough. Energies are electronic, with no zero-point energy unless they say so. The slab is Ru64, with its lowest 32 atoms held, in a cell of 1.02 nm² by 22.5 Å, with a dipole correction. Its k-mesh is 2×2 shifted for structures and 3×3 shifted for energies, which are extrapolated from a Gaussian smearing of 0.2 eV. Each energy had a search for lower electronic states. rev-vdW-DF2's also tested for a magnet, and the other methods have spin only where it found one. Wavenumbers are with the slab held still, so by the reduced mass the stretch of a bond to one of its atoms is too low, by up to about half where that atom is much the lighter. Reactants and products are each at their lowest found, and apart, from runs that aren't among those timed here. Atoms count as bonded within 1.22 times the sum of their covalent radii plus 0.1 Å, and hollows of different stacking aren't told apart.", "search": "The learned potential PET-MAD began 18 scans and 40 guesses with the bonds half made, and refined the lowest, which it also tried at 24 other places. Another learned potential climbed from 32 copies of the lowest tops. DFT tried 2 of the lowest paths, and a lower one may exist. Moves between sites and conformers are taken to be faster than the step. One calculator jumped between all these structures, which is the likely cause of any warning on its trajectory's energy.", "known_errors": ["Against 15 barriers of small molecules on Ru, Rh, Ir and NiAl, derived from measurements (three are those of functionals that match molecular beams, one of them RPBE), the mean absolute error was 0.41 eV (46% of the mean size) in rev-vdW-DF2, 0.50 (55%) in r²SCAN+rVV10, 0.35 (39%) in optB88-vdW and 0.16 (18%) in RPBE. On average rev-vdW-DF2 put the 7 from the gas 0.56 eV (77%) too low, the 5 splittings on the surface 0.29 eV (31%) too low and the 3 recombinations 0.28 eV (22%) too high. In rev-vdW-DF2, 29 differences between them of over 0.2 eV (0.87 on average) were 58% off, and 86% had the right sign. So rev-vdW-DF2 missed our pass mark (0.2 eV and 25%, with differences under 50% off and 85% right in sign). RPBE met it. Trends between faces are barely tested. No measured case had a halogen, a precursor or a large ligand, or was on Mo or a silicide.", "A random 162 steps were searched again on PET-MAD alone, about three times as hard and from another seed. In rev-vdW-DF2 its top was over 0.1 eV lower (about 14% of a typical barrier) in 24, and that much higher in 11. Only 10 of the lower ones were converged saddles that lead to the products, and those were at most 0.5 eV lower.", "As a test of the program alone, VASP made r²SCAN+rVV10 single points on the same structures for 1099 steps of smaller fragments without spin. Its barriers differed from our DFT code's by a mean 0.004 eV (0.6% of their mean size), and by at most 0.03."], "outcome": "The top is a saddle that was converged on DFT's forces, with a negative curvature along its mode. DFT relaxations from its two sides gave the structures before and after it. Those could stop at 0.05 eV/Å, so either may be a shelf and no true minimum.", "top_above_the_reactants_eV": {"rev-vdW-DF2": 0.23, "r²SCAN+rVV10": 0.23, "optB88-vdW": 0.25, "RPBE": 0.23, "range": "0.02 eV, 9% of their mean size (0.02 eV without RPBE)"}, "reaction_energy_eV": {"rev-vdW-DF2": -0.35, "r²SCAN+rVV10": -0.4, "optB88-vdW": -0.33, "RPBE": -0.34, "range": "0.07 eV, 20% of their mean size (0.07 eV without RPBE)", "signs": "agree"}, "rates": {"about": "By transition-state theory, at kT/h over the highest in free energy of the top and the two sides, with no tunnelling, diffusion or count of equivalent paths. Where two fragments meet, a constant is per site, and is to be multiplied by both coverages. The adsorbate's atoms vibrate harmonically on a rigid slab, with imaginary modes and those under 50 cm⁻¹ raised to that, which understates the entropy of what is loosely bound.", "°C": [200, 300, 400], "forward": {"rev-vdW-DF2_zero_point_change_to_the_top_eV": -0.09, "rev-vdW-DF2_prefactor_over_the_top_at_300_°C_per_s": "8.7e+12", "log10_rate_constant_per_s": {"rev-vdW-DF2": [11.4, 11.7, 11.9], "r²SCAN+rVV10": [11.4, 11.7, 12.0], "optB88-vdW": [11.1, 11.5, 11.8], "RPBE": [11.4, 11.7, 11.9], "range": [0.3, 0.2, 0.2], "range_without_RPBE": [0.3, 0.2, 0.2]}}, "backward": {"rev-vdW-DF2_zero_point_change_to_the_top_eV": -0.02, "rev-vdW-DF2_prefactor_over_the_top_at_300_°C_per_s": "1.1e+13", "log10_rate_constant_per_s": {"rev-vdW-DF2": [6.9, 8.0, 8.8], "r²SCAN+rVV10": [6.4, 7.6, 8.5], "optB88-vdW": [6.9, 8.0, 8.8], "RPBE": [7.0, 8.1, 8.9], "range": [0.6, 0.5, 0.4], "range_without_RPBE": [0.5, 0.4, 0.3]}}}, "in_rev-vdW-DF2": {"apart": {"CH2CHCH*": "C to 3 Ru; C to 1 Ru; C to 2 Ru; H to 1 Ru", "CH2CHC*": "C to 3 Ru; C to 1 Ru; C to 2 Ru", "H*": "H to 3 Ru"}, "along_the_path": {"before": {"eV_against_the_top_on_the_structures_mesh": -0.26, "parting_C1–H2_Å": 1.16, "bonded": "C to 3 Ru; H to 1 Ru (×2); C to 1 Ru; C to 2 Ru"}, "top": {"eV_against_the_top_on_the_structures_mesh": 0.0, "parting_C1–H2_Å": 1.57, "bonded": "C to 3 Ru; H to 1 Ru; C to 1 Ru; C to 2 Ru"}, "after": {"eV_against_the_top_on_the_structures_mesh": -0.57, "parting_C1–H2_Å": 3.12, "bonded": "C to 3 Ru; H to 3 Ru; C to 1 Ru; C to 2 Ru"}}, "at_the_top": {"bonds_to_the_slab_Å": {"C1–Ru(s)": [2.02, 2.02, 2.13], "H2–Ru(s)": [1.68], "C3–Ru(s)": [2.16], "C5–Ru(s)": [2.27, 2.45]}, "own_bonds_Å": {"C1–C3": 1.43, "C3–H4": 1.09, "C3–C5": 1.45, "C5–H6": 1.14, "C5–H7": 1.1}, "bader_charge_e": -0.62, "bader_charges_e": {"C1": -0.44, "H2": -0.05, "C3": -0.07, "H4": 0.07, "C5": -0.21, "H6": 0.02, "H7": 0.05}, "work_function_eV": {"clean": 5.3, "with_it": 4.75}, "d_band_centre_of_the_bonded_atoms_when_clean_eV": -1.46, "largest_move_of_a_slab_atom_Å": 0.11, "wavenumbers_cm-1": "793i 163 214 313 351 453 474 536 597 722 814 974 1024 1102 1160 1307 1339 1799 2550 3018 3050", "structure_Å": "C1 0.00 0.00 1.33; H2 -1.31 -0.75 1.76; C3 1.04 -0.50 2.17; H4 0.89 -1.33 2.87; C5 2.36 0.06 1.96; H6 2.41 1.19 2.00; H7 3.19 -0.40 2.51; Ru(s) -1.33 -0.89 0.09; Ru(s) 1.49 -0.90 0.09; Ru(s) 0.05 1.57 0.06; Ru(s) 2.82 1.49 0.03"}}, "run_times": ["a search for a fragment's poses with the learned potential PET-MAD (71 atoms): 343 s on 16 vCPUs (AMD EPYC).", "a search for a step's saddles with the learned potential PET-MAD (71 atoms): 415 s on 16 vCPUs (AMD EPYC).", "rev-vdW-DF2 search for a saddle and its ends in our DFT code, with the learned potential PET-MAD choosing the steps (71 atoms): 542 s on 16 vCPUs (AMD EPYC).", "rev-vdW-DF2 relaxation of a slab in our DFT code (64 atoms): 29 s on 16 vCPUs (AMD EPYC).", "rev-vdW-DF2 single point on a slab in our DFT code, with a search for lower electronic states, 3 runs (64 to 71 atoms): 16 to 310 s each on 16 vCPUs (AMD EPYC).", "r²SCAN+rVV10 single point on a slab in our DFT code, with a search for lower electronic states, 2 runs (64 to 71 atoms): 130 to 145 s each on 16 vCPUs (AMD EPYC).", "optB88-vdW single point on a slab in our DFT code, with a search for lower electronic states, 2 runs (64 to 71 atoms): 32 to 70 s each on 16 vCPUs (AMD EPYC, Intel Xeon).", "RPBE single point on a slab in our DFT code, with a search for lower electronic states, 2 runs (64 to 71 atoms): 24 to 39 s each on 16 vCPUs (AMD EPYC).", "searches for saddles and their ends with a learned potential, and not DFT (71 atoms): 5 s on one shared H100.", "rev-vdW-DF2 force constants of an adsorbate by finite differences in our DFT code, 2 runs (71 atoms): 242 to 866 s each on 16 vCPUs (AMD EPYC, Intel Xeon)."]}